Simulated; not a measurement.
{"formula": "GeSe2", "space_group": "I-42d", "property": "a dopant's or impurity's charge states, levels and formation energy", "of": {"defect": "P on Ge's site"}, "series": ["Guests on Ge's site in GeSe2 (I-42d)", "P on Ge's site in different crystals"], "results": {"r²SCAN+rVV10": {"method": {"name": "r²SCAN+rVV10 supercell at one k-point, searched from several starting structures in PBEsol, corrected for its size, and set against HSE06's band edges, with the energies of the states that are stable or nearly so from a larger supercell of 96 atoms", "program": "VASP 6.6.1 for the supercells and the alignment of the band edges, and our DFT code for the host's permittivities, gap in HSE06 and competing phases, with our own scripts for the search, the relaxations and the size correction", "known_error": "As it's run here, 16 levels of single donors were 0.12 eV from measured ones on average, or 39% of their mean depth. It gave no value for 4 more, which may be the harder ones. The tests of the method as it's run here weren't blind: the calculation, and our rules for which values count, were refined after results on those cases had been seen, though nothing was fitted to them. With earlier builds and no larger supercell, a blind test missed our pass mark on 20 donors, whose depths were 0.15 eV from measured ones on average (75% of the mean depth). Formation energies were checked only for 8 interstitial 3d metals in Si, and were 0.43 eV (16%) from measured ones on average, and mostly too low.", "formation_energies": "They are VASP's, all shifted by under 0.01 eV, which is our DFT code's difference from it on single points at a charge of +1, each with its own elements. That is because VASP's PAW files here are lighter."}, "values": {"host_band_gap_in_HSE06_eV": 2.38, "stable_charges": [1, -1], "further_charges_may_be_stable": true, "transition_levels": [{"charges": "+1/-1", "above_valence_band_eV": 1.47, "below_conduction_band_eV": 0.91}], "formation_energy_with_fermi_level_at_valence_band_top_eV": {"+1": -0.65, "0": 0.88, "-1": 2.29}, "formation_energy_with_fermi_level_in_mid_gap_eV": 0.54, "growth_for_these_energies": {"favours_the_defect": "most", "chemical_potentials_from_elements_at_0_K_eV": {"P": -0.17, "Ge": -0.9}, "in_equilibrium_with": ["solid P₂Se₇ (structure by analogy)", "solid P₂Se₃ (structure by analogy)"]}, "capture_of_a_carrier": {"charge_before": -1, "captures": "hole", "zero_phonon_line_eV": 1.41, "relaxation_energy_eV": 0.51, "mean_phonon_energy_meV": 18, "huang_rhys_factor": 27.7, "emission_peak_if_radiative_eV": 0.91, "emission_width_at_300_K_eV": 0.39}}, "bader_charges": {"method": "Bader's partition of r²SCAN+rVV10's density in our DFT code, on VASP's structures and spins, in units of e. They are usually much smaller than formal charges.", "by_the_cell's_charge": {"+1": {"guest": 0.51, "atom_that_it_replaces": 1.01, "nearest_neighbours": [{"element": "Se", "count": 4, "mean_charge": -0.27, "in_the_perfect_crystal": -0.5}]}, "−1": {"atom_that_it_replaces": 1.01, "nearest_neighbours": [{"element": "Se", "count": 4, "mean_charge": -0.42, "in_the_perfect_crystal": -0.5}]}}}, "second_code": {"method": "Our DFT code repeated the stable states in r²SCAN+rVV10 as single points on VASP's structures and spins, with its own PAW files and its own energies of the elements. It then searched each for a lower electronic state, with the spin free and the atoms held. The structures, the band edges, any change in a larger supercell and any hydrogen-like estimate are taken from the first calculation, so those aren't checked.", "levels_above_valence_band": {"(+1/−1)": {"VASP_eV": 1.47, "dft_eV": 1.47, "difference_as_percent_of_the_gap": -0.2}}, "formation_energy_from_the_elements_in_mid_gap": {"VASP_eV": 1.27, "dft_eV": 1.27, "difference_as_percent": 0.1}, "search_by_charge": {"+1": "It found no state more than 0.05 eV lower.", "−1": "It found no state more than 0.05 eV lower."}}, "g0w0": {"method": "Our DFT code ran G₀W₀ from r²SCAN, without spin–orbit coupling, on the host's own cell, with a k-mesh of 4×4×4, and on the defect's closed shells, with the supercell's 48 sites and one k-point. A closed shell's quasiparticle gives the level with the atoms held, and our own code corrects that for the cell's size, taking its charge as a point. VASP's energy of the relaxation that follows is added where an electron leaves, and subtracted where one arrives. A level that takes several electrons at once is the mean of its steps. These levels weren't converged in the cell's size or checked against measurements, and a d or f level can depend strongly on the functional from which G₀W₀ starts.", "host's_gap_eV": 2.7, "levels": {"(+1/−1)": {"r²SCAN+rVV10's_level_as_percent_of_HSE06's_gap": 62, "G₀W₀'s_level_above_its_valence_band_eV": 1.71, "as_percent_of_its_gap": 64, "steps": [{"from_charge": 1, "to_charge": 0, "G₀W₀'s_level_with_the_atoms_held_eV": 2.38, "r²SCAN+rVV10's_relaxation_energy_eV": 0.49, "further_fall_to_the_orientation_as_found_eV": 0.05, "note": "That relaxation is to the final state as relaxed again from its copy nearest the initial structure. The further fall is probably an artefact of this supercell and its k-point. It enters the level as a relaxation does, since the larger supercell's change counts from the orientation as found.", "change_in_a_larger_supercell_eV": -0.01}, {"from_charge": -1, "to_charge": 0, "G₀W₀'s_level_with_the_atoms_held_eV": 1.14, "r²SCAN+rVV10's_relaxation_energy_eV": 0.51, "change_in_a_larger_supercell_eV": -0.04}]}}}}, "HSE06": {"method": {"name": "HSE06 supercell at one k-point, with the atoms relaxed from where r²SCAN+rVV10 left them after a search in PBEsol, and corrected for its size, with r²SCAN+rVV10's changes of energy in a larger supercell of 96 atoms", "program": "Our DFT code, after the semilocal runs in VASP 6.6.1, with our own scripts for the search, the relaxations and the size correction", "known_error": "As it's run here, 19 levels of single donors were 0.10 eV from measured ones on average, or 32% of their mean depth. It gave no value for 1 more, which may be the harder ones. The tests of the method as it's run here weren't blind: the calculation, and our rules for which values count, were refined after results on those cases had been seen, though nothing was fitted to them. With an earlier build of VASP, no larger supercell and the atoms held, a blind test missed our pass mark on 20 donors, whose depths were 0.13 eV from measured ones on average (59% of the mean depth)."}, "values": {"host_band_gap_eV": 2.45, "stable_charges": [1, -1], "further_charges_may_be_stable": true, "transition_levels": [{"charges": "+1/-1", "above_valence_band_eV": 1.61, "below_conduction_band_eV": 0.84}]}}, "DD-RSH-CAM": {"method": {"name": "DD-RSH-CAM supercell at one k-point, with the atoms relaxed from where r²SCAN+rVV10 left them after a search in PBEsol, and corrected for its size, with r²SCAN+rVV10's changes of energy in a larger supercell of 96 atoms", "program": "Our DFT code, after the semilocal runs in VASP 6.6.1, with our own scripts for the search, the relaxations and the size correction", "known_error": "As it's run here, 20 levels of single donors were 0.15 eV from measured ones on average, or 50% of their mean depth, and mostly too deep. The tests of the method as it's run here weren't blind: the calculation, and our rules for which values count, were refined after results on those cases had been seen, though nothing was fitted to them. With an earlier build of VASP, no larger supercell and the atoms held, a blind test missed our pass mark on 17 donors, whose depths were 0.19 eV from measured ones on average (79% of the mean depth)."}, "values": {"host_band_gap_eV": 2.85, "stable_charges": [1, -1], "further_charges_may_be_stable": true, "transition_levels": [{"charges": "+1/-1", "above_valence_band_eV": 1.83, "below_conduction_band_eV": 1.02}]}}}, "formation_energy_from_the_elements_in_mid_gap": {"about": "The guest comes from its element at 0 K, and any atom that it replaces returns to its own, so no compound limits their chemical potentials. The Fermi level is in the middle of HSE06's gap, and each method has its own lowest charge there. The elements have r²SCAN's structures and magnetic orders in each method, but for weak moments and moves worth under 0.05 eV, and any change that r²SCAN found in a larger supercell is added in each. Unless it's noted otherwise, the r²SCAN and rev-vdW-DF2 values are VASP's, shifted by our DFT code's difference from it on single points in r²SCAN. The HSE06 value comes from the same code and supercells as its levels, with no dispersion forces. The rev-vdW-DF2 value comes from single points in VASP on r²SCAN's structures and spins, at each charge within 0.5 eV of the lowest in r²SCAN. HSE06's and rev-vdW-DF2's formation energies haven't been checked against measurements.", "r²SCAN+rVV10": {"program": "VASP, shifted towards our DFT code", "charge": 1, "energy_eV": 1.27}, "HSE06": {"program": "our DFT code", "charge": 1, "energy_eV": 1.24, "by_charge_with_fermi_level_at_valence_band_top_eV": {"+1": 0.02, "−1": 3.23}}, "rev-vdW-DF2": {"program": "VASP, shifted towards our DFT code", "charge": 1, "energy_eV": 1.11}, "agreement": {"on_the_sign": "they agree", "spread_eV": 0.16, "spread_as_percent_of_the_mean_size": 13}}, "explaining_quantities": {"about": "These are for the first supercell, and the charges that came out stable, except those whose energy is only an estimate. Each functional relaxes from the last one's structure, and stops once it's predicted to gain under 8 meV more (16 in r²SCAN, after its first step), so distances may be a few hundredths of an Å off its own minimum, or still the last one's. One k-point can split bonds that should be equal, by as much as 6% for a soft centre in a narrow gap, and so a splitting of that size doesn't show a real distortion. A guest's move off its site may be false too. Orbitals are Kohn–Sham ones at the supercell's one k-point, which misses the band edges, and count from that functional's own valence-band top with no correction for the cell's charge, so they aren't transition levels. The nearest atoms needn't all be bonded.", "host_band_edges_on_r²SCAN+rVV10's_structure_with_the_mean_potentials_aligned": {"r²SCAN+rVV10": {"valence_band_top_eV": 0.0, "conduction_band_bottom_eV": 1.8}, "HSE06": {"valence_band_top_eV": -0.28, "conduction_band_bottom_eV": 2.09}}, "host_static_permittivity_in_r²SCAN_principal_values": [9.4, 9.4, 10.5], "r²SCAN+rVV10": {"moments_and_shares": "within VASP's atomic spheres", "nearest_atoms_of_the_replaced_atom_Å": {"Se": [2.37, 2.37, 2.37, 2.37]}, "by_charge": {"+1": {"no_atom_moved_in_this_functional": true, "nearest_atoms_Å": {"Se": [2.22, 2.22, 2.23, 2.23]}, "guest_off_its_site_Å": 0.02, "largest_move_of_a_host_atom_Å": 0.16, "the_cell's_moment_μB": 0, "highest_filled_orbital": {"eV": -0.21, "percent_on_the_guest": 0}, "lowest_empty_orbital": {"eV": 1.84, "percent_on_the_guest": 16}}, "-1": {"nearest_atoms_Å": {"Se": [2.32, 2.33, 2.53, 2.61]}, "guest_off_its_site_Å": 0.46, "largest_move_of_a_host_atom_Å": 0.56, "the_cell's_moment_μB": 0, "highest_filled_orbital": {"eV": 0.66, "percent_on_the_guest": 15}, "lowest_empty_orbital": {"eV": 2.06, "percent_on_the_guest": 2}}}}, "HSE06": {"moments_and_shares": "Hirshfeld's and Voronoi's, in our DFT code", "nearest_atoms_of_the_replaced_atom_Å": {"Se": [2.36, 2.36, 2.36, 2.36]}, "by_charge": {"+1": {"nearest_atoms_Å": {"Se": [2.22, 2.22, 2.22, 2.22]}, "guest_off_its_site_Å": 0.01, "largest_move_of_a_host_atom_Å": 0.14, "the_cell's_moment_μB": 0, "highest_filled_orbital": {"eV": -0.24, "percent_on_the_guest": 0}, "lowest_empty_orbital": {"eV": 2.47, "percent_on_the_guest": 12}}, "-1": {"nearest_atoms_Å": {"Se": [2.31, 2.32, 2.52, 2.6]}, "guest_off_its_site_Å": 0.48, "largest_move_of_a_host_atom_Å": 0.58, "the_cell's_moment_μB": 0, "highest_filled_orbital": {"eV": 0.8, "percent_on_the_guest": 15}, "lowest_empty_orbital": {"eV": 2.72, "percent_on_the_guest": 3}}}}, "DD-RSH-CAM": {"moments_and_shares": "Hirshfeld's and Voronoi's, in our DFT code", "nearest_atoms_of_the_replaced_atom_Å": {"Se": [2.36, 2.36, 2.36, 2.36]}, "by_charge": {"+1": {"nearest_atoms_Å": {"Se": [2.22, 2.22, 2.22, 2.22]}, "guest_off_its_site_Å": 0.01, "largest_move_of_a_host_atom_Å": 0.15, "the_cell's_moment_μB": 0, "highest_filled_orbital": {"eV": -0.24, "percent_on_the_guest": 0}, "lowest_empty_orbital": {"eV": 2.84, "percent_on_the_guest": 13}}, "-1": {"nearest_atoms_Å": {"Se": [2.3, 2.32, 2.52, 2.6]}, "guest_off_its_site_Å": 0.47, "largest_move_of_a_host_atom_Å": 0.57, "the_cell's_moment_μB": 0, "highest_filled_orbital": {"eV": 0.87, "percent_on_the_guest": 16}, "lowest_empty_orbital": {"eV": 3.13, "percent_on_the_guest": 3}}}}}, "structure": {"host": {"relaxed_in": "r²SCAN+rVV10", "relaxed_by": "our DFT code", "cell": {"a": 5.793, "c": 9.642}, "sites": [["Ge", "4a", 0, 0, 0], ["Se", "8d", 0.2477, 0.25, 0.125]], "starting_structure": "a calculated one from the Materials Project"}, "defect_in_r²SCAN+rVV10": {"supercell_vectors_Å": [[-11.586, 0.0, 0.0], [0.0, -11.586, 0.0], [-5.793, -5.793, 9.642]], "the_16_nearest_atoms_from_the_guest_by_charge_Å": {"+1": [["Se", -1.36, 1.35, -1.13], ["Se", 1.37, -1.34, -1.13], ["Se", -1.34, -1.36, 1.15], ["Se", 1.34, 1.36, 1.14], ["Ge", 2.9, 0.08, -2.41], ["Ge", -2.9, -0.06, -2.41], ["Ge", 0.08, -2.89, 2.43], ["Ge", -0.07, 2.9, 2.42], ["Se", -1.45, -1.44, -3.66], ["Se", 1.45, 1.47, -3.66], ["Se", 1.46, -1.43, 3.67], ["Se", -1.45, 1.45, 3.68], ["Se", -1.44, -4.34, -1.19], ["Se", -4.34, -1.46, -1.18], ["Se", 1.47, -4.34, 1.2], ["Se", 4.35, 1.47, -1.18]], "-1": [["Se", -1.29, 1.35, -1.37], ["Se", 1.34, -1.33, -1.37], ["Se", -1.67, -1.83, 0.52], ["Se", 1.69, 1.92, 0.53], ["Ge", -0.18, -2.95, 1.92], ["Ge", 0.17, 3.01, 1.91], ["Se", -1.34, 1.51, 3.04], ["Se", 1.36, -1.49, 3.08], ["Ge", -2.77, 0.05, -2.73], ["Ge", 2.78, -0.02, -2.75], ["Se", -1.39, -1.45, -3.96], ["Se", 1.39, 1.48, -3.96], ["Se", 1.38, -4.37, 0.8], ["Se", 4.36, -1.42, 0.78], ["Se", -4.38, 1.45, 0.78], ["Se", -1.4, 4.41, 0.79]]}}}, "notes": {"on all the methods": ["Charges from +1 to −1 were calculated, in a supercell of 48 atoms whose images lie 11.6 Å apart. There, at one mean-value k-point, away from Γ, VASP relaxed 39 defect structures with PBEsol, and then, with r²SCAN+rVV10, the best at each charge that the defect held. A relaxation stops, often at its first step in the second functional, once it is predicted to gain under 4 meV more in the first or 8 meV in the second (16 after its first step), and that gain is counted. One that runs out of steps may have up to 50 meV left. The size correction (after Kumagai and Oba) uses a static permittivity of 9.4 to 10.5 by axis. Of the structures in PBEsol, 28 began from random distortions, at charges of +1, 0 and −1. Where PBEsol left other forms near the best there, the lowest few were relaxed in r²SCAN+rVV10 too. Last, three in PBEsol began from the best structure of a nearby charge. That stage found no clearly lower state that is counted.", "Only the nearest neighbours are listed, so longer bonds may be left out.", "Every value leaves out spin–orbit coupling, which in r²SCAN+rVV10 narrows the host's gap by 0.06 eV (4%).", "The host was relaxed with its symmetry kept. On a coarser k-mesh that both codes took, VASP's gap with the supercell's PAW files differs from our DFT code's in HSE06 by +0.000 eV (+0.0%), and in DD-RSH-CAM by −0.019 eV (−0.7%).", "DD-RSH-CAM's share of exact exchange comes from the electronic permittivity in r²SCAN, and wasn't made self-consistent. Fitted to the screening in the random-phase approximation on r²SCAN's bands, its inverse range is 1.19 Å⁻¹.", "The search can still miss a lower structure. In 91 settled defects of a random sample, twelve further random starting structures at each charge that they held lowered the least energy at some Fermi level by over 0.1 eV in 11, in r²SCAN's first supercell. The median of those falls was 0.4 eV (17% of the gap), and the largest 1.9 eV. Counting unstable charges too, 27 of 424 states fell by over 0.1 eV. This record's values include no such further random structures.", "To scale any error here, 0.1 eV is 4.2% of this crystal's gap in HSE06. The tests and other runs of ours that the methods' notes cite mostly used earlier builds of the programs."], "on r²SCAN+rVV10": ["Aligned by the mean electrostatic potential, HSE06's valence-band top lies 0.28 eV below r²SCAN+rVV10's, and its conduction-band bottom 0.29 eV above r²SCAN+rVV10's, whose gap is 1.80 eV with the supercell's settings. Unless it is said below, a deep level stays put while those edges move, so its depth changes by that edge's shift.", "With r²SCAN+rVV10, VASP also relaxed the states that are stable or nearly so in a larger supercell, of 96 atoms whose images lie 15.1 Å apart, and corrected them likewise. That changed their energies by −0.02 eV at +1, −0.03 eV at 0 and −0.07 eV at −1. The results include those changes, while the structures and the relaxation that follows a capture are the first cell's. Any other charge takes the change of the nearest one that was repeated. Counting from the valence-band top, the first cell alone gave (+1/−1) at 1.49 eV.", "The level (+1/−1) takes more than one electron at once, but there the charge 0 lies 0.06 eV higher, so near that a negative U isn't shown.", "At a charge of +1, it has 4 Se at 2.23 Å, where Ge had 4 Se at 2.37 Å. At a charge of −1, it has 4 Se at 2.32 to 2.61 Å, where Ge had 4 Se at 2.37 Å, and lies 0.5 Å off the site.", "At a charge of −1 the defect can capture a hole from the valence-band top, which frees 1.41 eV. The atoms then move, by 5.5 amu^½ Å in mass-weighted distance, and give 0.51 eV to phonons, so the emission peaks at 0.91 eV. Of that relaxation, 0.06 eV is the correction for the cell's size, mostly for the ions' polarisation beyond it. The motion and its forces are only those within the cell. By the forces that set off that motion, the phonons' mean energy is 18 meV, and so the Huang–Rhys factor is 28. That makes the band 0.23 eV wide at half its height in the cold, and 0.39 eV at 300 K. The two states' parabolas cross 0.41 eV up, which is the classical barrier to capture without light. Any error in HSE06's gap passes into these energies. This capture is at the level (0/−1), 1.41 eV above the valence-band top and 0.96 eV below the conduction-band bottom. That isn't among the levels above, since the state at a charge of 0 misses being stable by 0.06 eV where it comes nearest. In that state, with one unpaired electron and 80% of the atoms' spin on two Se and one P, it has 4 Se at 2.27 to 2.42 Å, where Ge had 4 Se at 2.37 Å. Stiff modes rule the phonons' mean energy, so the Huang–Rhys factor is a lower bound. In our tests of an earlier version of this method in GaN, emission peaks were 0.15 to 0.9 eV too low, or 4 to 26% of its gap.", "With the Fermi level less than 0.65 eV above the valence-band top, or less than 0.08 eV below the conduction-band bottom, its energy is below zero, so it would form until it had pushed the Fermi level back.", "The chemical potentials rest on energies at 0 K in r²SCAN+rVV10, by our DFT code, of the elements, the host and any competing phases, each relaxed within its symmetry and searched for lower magnetic states in small cells. Those phases were picked from lists of known and predicted crystals by earlier calculations and learned potentials' estimates, so one may have been missed. Unmeasured cells that seem to be only the host with a little of the guest weren't counted.", "The potentials depend on a compound of which our lists have no measured structure. If it isn't really so stable, the defect would usually cost less."], "on HSE06": ["Our DFT code then relaxed the perfect cell and three of the defect's structures in HSE06, on the same lattice but without dispersion forces. The perfect cell's atoms moved by up to 0.02 Å, which gained 0.05 eV, and the defect's structures were given the same moves beforehand. The valence-band top and the gap of 2.44 eV are HSE06's by our DFT code for the crystal's own cell, whose atoms were relaxed likewise, but on a k-mesh and with its symmetry kept. That widened the gap by 0.07 eV.", "At each structure's end our DFT code searched for a lower electronic state, with the net spin free. The atoms were held in that search, so it can miss a state that is lower only once they have moved. For the states that count it found none more than 0.03 eV lower.", "With r²SCAN+rVV10, VASP also relaxed the states that are stable or nearly so in a larger supercell, of 96 atoms whose images lie 15.1 Å apart, and corrected them likewise. That changed their energies by −0.02 eV at +1, −0.03 eV at 0 and −0.07 eV at −1. HSE06 wasn't run in that cell, and its energies at those charges are given the same changes. Any other charge takes the change of the nearest one that was repeated.", "As the Fermi level rises through the gap, the defect's charge goes from +1 to −1. (+1/−1) lies 1.61 eV above the valence-band top and 0.84 eV below the conduction-band bottom. It takes more than one electron at once, but there the charge 0 lies 0.09 eV higher, so near that a negative U isn't shown.", "Counting from the valence-band top, the study from r²SCAN+rVV10's energies, in HSE06's gap of 2.38 eV on r²SCAN's structure, has (+1/−1) at 1.47 eV.", "At a charge of +1, it has 4 Se at 2.22 Å, where Ge had 4 Se at 2.36 Å. At a charge of −1, it has 4 Se at 2.31 to 2.60 Å, where Ge had 4 Se at 2.36 Å, and lies 0.5 Å off the site.", "The defect's own relaxation in HSE06 gained 0.01 eV at +1, 0.01 eV at 0 and 0.02 eV at −1.", "The following capture's numbers are only for information, and aren't settled, since one of its two states isn't counted as stable. At a charge of −1 the defect can capture a hole from the valence-band top, which frees 1.52 eV. The atoms then move, by 5.5 amu^½ Å in mass-weighted distance, and give 0.56 eV to phonons, so the emission peaks at 0.96 eV. Of that relaxation, 0.07 eV is the correction for the cell's size, mostly for the ions' polarisation beyond it. The motion and its forces are only those within the cell. By the forces that set off that motion, the phonons' mean energy is 21 meV, and so the Huang–Rhys factor is 27. That makes the band 0.25 eV wide at half its height in the cold, and 0.41 eV at 300 K. The two states' parabolas cross 0.41 eV up, which is the classical barrier to capture without light. Any error in HSE06's gap passes into these energies. This capture is at the level (0/−1), 1.52 eV above the valence-band top and 0.93 eV below the conduction-band bottom. That isn't among the levels above, since the state at a charge of 0 misses being stable by 0.09 eV where it comes nearest. In that state, with one unpaired electron and 74% of the atoms' spin on two Se and one P, it has 4 Se at 2.27 to 2.41 Å, where Ge had 4 Se at 2.36 Å.", "HSE06 often makes so wide a gap too narrow, by a few tenths of an eV or, in the widest, by over 2 eV, so levels may lie further from one edge or both than is given, and one just inside the true gap may be missed."], "on DD-RSH-CAM": ["Our DFT code then relaxed the perfect cell and three of the defect's structures in DD-RSH-CAM, on the same lattice but without dispersion forces. The perfect cell's atoms moved by up to 0.02 Å, which gained 0.07 eV, and the defect's structures were given the same moves beforehand. The valence-band top and the gap of 2.85 eV are DD-RSH-CAM's by our DFT code for the crystal's own cell, whose atoms were relaxed likewise, but on a k-mesh and with its symmetry kept. That widened the gap by 0.09 eV. DD-RSH-CAM's share of exact exchange falls from 100% at short range to 14% at long range, which is the inverse of the crystal's electronic permittivity, and is half way between at 0.4 Å.", "At each structure's end our DFT code searched for a lower electronic state, with the net spin free. The atoms were held in that search, so it can miss a state that is lower only once they have moved. For the states that count it found none more than 0.03 eV lower.", "With r²SCAN+rVV10, VASP also relaxed the states that are stable or nearly so in a larger supercell, of 96 atoms whose images lie 15.1 Å apart, and corrected them likewise. That changed their energies by −0.02 eV at +1, −0.03 eV at 0 and −0.07 eV at −1. DD-RSH-CAM wasn't run in that cell, and its energies at those charges are given the same changes. Any other charge takes the change of the nearest one that was repeated.", "As the Fermi level rises through the gap, the defect's charge goes from +1 to −1. (+1/−1) lies 1.83 eV above the valence-band top and 1.02 eV below the conduction-band bottom. It takes more than one electron at once, but there the charge 0 lies 0.08 eV higher, so near that a negative U isn't shown.", "Counting from the valence-band top, the study from r²SCAN+rVV10's energies, in HSE06's gap of 2.4 eV, has (+1/−1) at 1.47 eV. That puts (+1/−1) 0.91 eV below HSE06's conduction-band bottom.", "At a charge of +1, it has 4 Se at 2.22 Å, where Ge had 4 Se at 2.36 Å. At a charge of −1, it has 4 Se at 2.30 to 2.60 Å, where Ge had 4 Se at 2.36 Å, and lies 0.5 Å off the site.", "The defect's own relaxation in DD-RSH-CAM gained 0.01 eV at +1, 0.01 eV at 0 and 0.02 eV at −1.", "The following capture's numbers are only for information, and aren't settled, since one of its two states isn't counted as stable. At a charge of −1 the defect can capture a hole from the valence-band top, which frees 1.74 eV. The atoms then move, by 5.5 amu^½ Å in mass-weighted distance, and give 0.56 eV to phonons, so the emission peaks at 1.19 eV. Of that relaxation, 0.07 eV is the correction for the cell's size, mostly for the ions' polarisation beyond it. The motion and its forces are only those within the cell. By the forces that set off that motion, the phonons' mean energy is 21 meV, and so the Huang–Rhys factor is 27. That makes the band 0.25 eV wide at half its height in the cold, and 0.41 eV at 300 K. The two states' parabolas cross 0.63 eV up, which is the classical barrier to capture without light. Any error in DD-RSH-CAM's gap passes into these energies. This capture is at the level (0/−1), 1.74 eV above the valence-band top and 1.11 eV below the conduction-band bottom. That isn't among the levels above, since the state at a charge of 0 misses being stable by 0.08 eV where it comes nearest. In that state, with one unpaired electron and 74% of the atoms' spin on two Se and one P, it has 4 Se at 2.26 to 2.40 Å, where Ge had 4 Se at 2.36 Å."]}, "run_times": ["HSE06 single point, with a search for lower states, in our DFT code, 2 runs (48 atoms): 146 to 346 s each on 8 vCPUs (AMD EPYC, Intel Xeon).", "HSE06 relaxation, with a search for lower states, in our DFT code, 4 runs (48 atoms): 101 to 599 s each on 8 vCPUs (AMD EPYC, Intel Xeon).", "HSE06 band edges of the host in our DFT code (6 atoms): 10 s on 16 vCPUs (AMD EPYC).", "HSE06 relaxation of the host's own cell in our DFT code (6 atoms): 11 s on 8 vCPUs (AMD EPYC).", "HSE06 band edges of the host in our DFT code (6 atoms): 81 s on 8 vCPUs (Intel Xeon).", "DD-RSH-CAM single point, with a search for lower states, in our DFT code, 2 runs (48 atoms): 196 to 763 s each on 8 vCPUs (AMD EPYC, Intel Xeon).", "DD-RSH-CAM relaxation, with a search for lower states, in our DFT code, 4 runs (48 atoms): 168 to 2,247 s each on 8 vCPUs (AMD EPYC, Intel Xeon).", "DD-RSH-CAM band edges of the host in our DFT code (6 atoms): 13 s on 16 vCPUs (AMD EPYC).", "DD-RSH-CAM relaxation of the host's own cell in our DFT code (6 atoms): 17 s on 8 vCPUs (AMD EPYC).", "DD-RSH-CAM band edges of the host in our DFT code (6 atoms): 32 s on 8 vCPUs (Intel Xeon).", "HSE06 single point of a reference in our DFT code, 2 runs (2 to 4 atoms): 9 to 16 s each on 8 vCPUs (AMD EPYC).", "r²SCAN+rVV10 single point, with a search for lower states, in our DFT code, 3 runs (48 atoms): 47 to 91 s each on 8 vCPUs (AMD EPYC, Intel Xeon).", "r²SCAN+rVV10 single point of a reference in our DFT code, 2 runs (2 to 4 atoms): 3 to 10 s each on 8 vCPUs (AMD EPYC, Intel Xeon).", "G₀W₀ of the host in our DFT code (6 atoms): 13 s on 16 vCPUs (AMD EPYC).", "G₀W₀ of a doped supercell in our DFT code, 2 runs (48 atoms): 58 to 82 s each on 16 vCPUs (AMD EPYC)."]}